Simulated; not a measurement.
{"formula": "RbAg2AsSe4", "space_group": "I222", "property": "electric field gradients and quadrupole couplings", "method": {"name": "r²SCAN+rVV10", "program": "dft", "known_error": "In our tests on 74 crystals, 83 quadrupole couplings of various elements lay typically 10% from the measured ones, and within 25% four times in five, though small ones can be far off."}, "notes": ["The gradients are for atoms at rest. Vzz is the tensor's principal value of largest size. A coupling is the size of eQVzz/h, for the isotope's tabulated quadrupole moment Q (Stone, IAEA, INDC(NDS)-0833, 2021).", "The remaining notes are on the crystal's structure and ground state.", "r²SCAN+rVV10 puts Cu's and Ag's filled d levels too high, so such a compound's gap is typically 0.6 to 1.1 eV too narrow, and can close."], "values": {"sites": {"Rb": {"Vzz_1e21_V_per_m2": -0.45, "asymmetry": 0.79, "isotope": "87Rb", "quadrupole_coupling_size_MHz": 1.45, "highest_NQR_line_MHz": 0.797}, "Ag": {"Vzz_1e21_V_per_m2": -13.8, "asymmetry": 0.17}, "As": {"Vzz_1e21_V_per_m2": -1.31, "asymmetry": 0.59, "Vzz_axis": "along a", "isotope": "75As", "quadrupole_coupling_size_MHz": 9.89, "highest_NQR_line_MHz": 5.22}, "Se": {"Vzz_1e21_V_per_m2": 47.9, "asymmetry": 0.53}}}, "structure": {"cell": {"a": 6.932, "b": 7.406, "c": 8.528}, "sites": [["Rb", "2a", 0, 0, 0], ["Ag", "4j", 0, 0.5, 0.1819], ["As", "2c", 0, 0, 0.5], ["Se", "8k", 0.1918, 0.1882, 0.3448]], "relaxed_in": "r²SCAN+rVV10", "starting_structure": "a calculated one from the Alexandria database"}, "ground_state": {"method": "r²SCAN+rVV10", "program": "dft", "energy_above_hull_meV_per_atom": 21, "magnetic_order": "none"}, "notes_on_the_results": {"notes": ["By Löwdin's projections, As's p orbital along the axis of Vzz holds 0.96 electrons, and the two across it 0.95 each on average. These counts move charge from anions to cations, so they compare only between sites with like neighbours, and to about 0.03 electron. In our tests an imbalance of under 0.2 electron followed the gradient poorly."]}, "run_times": {"this_property": ["r²SCAN+rVV10 single point with electric field gradients (8 atoms, 192 k-points): 30 s on 4 vCPUs (Intel Xeon).", "r²SCAN+rVV10 single point (8 atoms, 192 k-points): 32 s on 4 vCPUs (AMD EPYC).", "Together these used 4.1 vCPU-minutes."]}}